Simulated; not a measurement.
{"material": "amorphous HfTiO₄ on 4H-SiC", "family": "amorphous insulators on GaN and silicon carbide", "design": {"channel": "4H-SiC", "host": "Hf", "guest": "Ti", "share": 0.5, "nitrogen": 0}, "what": "one periodic stack of amorphous HfTiO₄ and 4H-SiC(0001), with two interfaces", "formula": "Hf16Ti16C120H24O76Si120", "method": "Quenched from the melt with the learned potential PET-MAD, and partly relaxed in r²SCAN with the channel's inner planes held. The barriers use this stack's line-up, HSE06 edges for the channel, and dielectric-dependent PBE0 edges for the vibrating glass. The channel is two mirrored halves, whose backs are capped with hydrogen and face each other across a gap.", "check_against_measurements": {"summary": "Barriers for holes were compared with 18 photoemission values from three groups, mostly of simple oxides on GaN. A change of insulator within one group's values was 0.63 eV off, against 1.03 eV for predicting no change, but among the metal oxides alone it was hardly better than predicting no change. Barriers for electrons failed the same check (1.6 eV off, no better than no change), and oxynitrides, the interface's own dipole and the other properties are unchecked.", "properties": {"barrier for holes": {"bar": "missed, with an error in a change of 0.63 eV, where 0.5 was allowed and predicting no change gives 1.03", "least_change_taken_as_resolved": "0.65 eV"}}, "failed": {"barrier for electrons": "an error in a change of 1.63 eV, against a bar of 0.50 and 1.60 for predicting no change"}}, "known_limit": "Against 12 measured cases on GaN and SiC, ten of this method's conduction edges were within about 0.8 eV, as often high as low. MgO's was about 3 eV too low, and that of an oxide of Al and Ti 1.5 eV too high. So a change in the barrier for electrons between insulators was no better than predicting none.", "caveats": ["By our own rule, a cell is partly crystallised if its cations' strongest Bragg peak is over half a perfect crystal's. Glassy ones have 0.15 to 0.4 of it, and some lie between.", "The hybrid's gaps of these glasses can miss those of real films by about 2 eV either way. Silica's is 9.9 eV against a measured 8.9 (Afanas'ev and Stesmans, 2000), and MgO's barriers on GaN are 2.3 eV for holes and 0.1 for electrons, against a measured 1.2 and 2.8 (Supardan and colleagues, 2019)."], "against_photoemission": "This very pair wasn't compared. In the check's Al₂Hf₂O₇ on 4H-SiC, the insulator's conduction edge over the channel's valence edge is 0.24 eV below one group's measured value, and the barrier for holes is 1.01 eV above one group's measured value. In the check's HfO₂ on 4H-SiC, the insulator's conduction edge over the channel's valence edge is 0.23 eV above one group's measured value, and the barrier for holes is 0.57 eV above one group's measured value. This design may miss by another amount.", "quench_ps": 13.8, "partly_crystallised": false, "strongest_bragg_peak_of_the_cations": 0.214, "barriers_ev": {"electrons": -0.092, "holes": 2.084}, "r2scan_gap_at_one_k_point_ev": 1.991, "largest_force_left_ev_angstrom": 0.443, "structure_from_learned_potential": {"lattice_angstrom": [[9.228, 5.328, 0.0], [-9.228, 5.328, 0.0], [0.0, 0.0, 44.213]], "sites_fractional": [["Si", 0.999, 0.498, 0.6188], ["Si", 0.1617, 0.8257, 0.6212], ["Si", 0.9986, 0.0004, 0.6203], ["Si", 0.1674, 0.3348, 0.6199], ["Si", 0.3337, 0.6635, 0.6204], ["Si", 0.3313, 0.1632, 0.6201], ["Si", 0.4958, 0.4952, 0.619], ["Si", 0.6655, 0.8344, 0.6199], ["Si", 0.4992, 0.9974, 0.6196], ["Si", 0.662, 0.3313, 0.6185], ["Si", 0.8281, 0.6652, 0.6212], ["Si", 0.8348, 0.1666, 0.6201], ["C", 0.1674, 0.6646, 0.6056], ["C", 0.3299, 0.995, 0.6065], ["C", 0.1658, 0.1662, 0.6063], ["C", 0.3322, 0.4983, 0.6051], ["C", 0.4982, 0.8316, 0.6057], ["C", 0.496, 0.33, 0.6046], ["C", 0.6635, 0.6653, 0.6062], ["C", 0.8329, 0.9995, 0.6053], ["C", 0.6664, 0.1656, 0.6059], ["C", 0.8307, 0.4998, 0.6059], ["C", 0.9969, 0.8313, 0.607], ["C", 0.9998, 0.3319, 0.6054], ["Si", 0.1673, 0.6667, 0.5631], ["Si", 0.3324, 0.9986, 0.5634], ["Si", 0.1666, 0.1667, 0.5633], ["Si", 0.3329, 0.4996, 0.5628], ["Si", 0.4994, 0.8328, 0.563], ["Si", 0.4991, 0.3327, 0.5625], ["Si", 0.6663, 0.6666, 0.5632], ["Si", 0.8334, 1.0, 0.563], ["Si", 0.6667, 0.1663, 0.563], ["Si", 0.8329, 0.5004, 0.5631], ["Si", 0.9993, 0.8328, 0.5636], ["Si", 0.0, 0.3329, 0.5629], ["C", 0.1667, 0.5, 0.5488], ["C", 0.3333, 0.8333, 0.5488], ["C", 0.1667, 1.0, 0.5488], ["C", 0.3333, 0.3333, 0.5488], ["C", 0.5, 0.6667, 0.5488], ["C", 0.5, 0.1667, 0.5488], ["C", 0.6667, 0.5, 0.5488], ["C", 0.8333, 0.8333, 0.5488], ["C", 0.6667, 1.0, 0.5488], ["C", 0.8333, 0.3333, 0.5488], ["C", 0.0, 0.6667, 0.5488], ["C", 0.0, 0.1667, 0.5488], ["Si", 0.1667, 0.5, 0.5059], ["Si", 0.3333, 0.8333, 0.5059], ["Si", 0.1667, 1.0, 0.5059], ["Si", 0.3333, 0.3333, 0.5059], ["Si", 0.5, 0.6667, 0.5059], ["Si", 0.5, 0.1667, 0.5059], ["Si", 0.6667, 0.5, 0.5059], ["Si", 0.8333, 0.8333, 0.5059], ["Si", 0.6667, 1.0, 0.5059], ["Si", 0.8333, 0.3333, 0.5059], ["Si", 0.0, 0.6667, 0.5059], ["Si", 0.0, 0.1667, 0.5059], ["C", 0.1667, 0.6667, 0.4917], ["C", 0.3333, 0.0, 0.4917], ["C", 0.1667, 0.1667, 0.4917], ["C", 0.3333, 0.5, 0.4917], ["C", 0.5, 0.8333, 0.4917], ["C", 0.5, 0.3333, 0.4917], ["C", 0.6667, 0.6667, 0.4917], ["C", 0.8333, 0.0, 0.4917], ["C", 0.6667, 0.1667, 0.4917], ["C", 0.8333, 0.5, 0.4917], ["C", 0.0, 0.8333, 0.4917], ["C", 0.0, 0.3333, 0.4917], ["Si", 0.1667, 0.6667, 0.449], ["Si", 0.3333, 0.0, 0.449], ["Si", 0.1667, 0.1667, 0.449], ["Si", 0.3333, 0.5, 0.449], ["Si", 0.5, 0.8333, 0.449], ["Si", 0.5, 0.3333, 0.449], ["Si", 0.6667, 0.6667, 0.449], ["Si", 0.8333, 0.0, 0.449], ["Si", 0.6667, 0.1667, 0.449], ["Si", 0.8333, 0.5, 0.449], ["Si", 0.0, 0.8333, 0.449], ["Si", 0.0, 0.3333, 0.449], ["C", 1.0, 0.5, 0.4349], ["C", 0.1667, 0.8333, 0.4349], ["C", 0.0, 0.0, 0.4349], ["C", 0.1667, 0.3333, 0.4349], ["C", 0.3333, 0.6667, 0.4349], ["C", 0.3333, 0.1667, 0.4349], ["C", 0.5, 0.5, 0.4349], ["C", 0.6667, 0.8333, 0.4349], ["C", 0.5, 1.0, 0.4349], ["C", 0.6667, 0.3333, 0.4349], ["C", 0.8333, 0.6667, 0.4349], ["C", 0.8333, 0.1667, 0.4349], ["Si", 1.0, 0.5, 0.392], ["Si", 0.1667, 0.8333, 0.392], ["Si", 0.0, 0.0, 0.392], ["Si", 0.1667, 0.3333, 0.392], ["Si", 0.3333, 0.6667, 0.392], ["Si", 0.3333, 0.1667, 0.392], ["Si", 0.5, 0.5, 0.392], ["Si", 0.6667, 0.8333, 0.392], ["Si", 0.5, 1.0, 0.392], ["Si", 0.6667, 0.3333, 0.392], ["Si", 0.8333, 0.6667, 0.392], ["Si", 0.8333, 0.1667, 0.392], ["C", 0.1667, 0.6667, 0.3778], ["C", 0.3333, 0.0, 0.3778], ["C", 0.1667, 0.1667, 0.3778], ["C", 0.3333, 0.5, 0.3778], ["C", 0.5, 0.8333, 0.3778], ["C", 0.5, 0.3333, 0.3778], ["C", 0.6667, 0.6667, 0.3778], ["C", 0.8333, 0.0, 0.3778], ["C", 0.6667, 0.1667, 0.3778], ["C", 0.8333, 0.5, 0.3778], ["C", 0.0, 0.8333, 0.3778], ["C", 0.0, 0.3333, 0.3778], ["H", 0.1667, 0.6667, 0.3536], ["H", 0.3333, 0.0, 0.3536], ["H", 0.1667, 0.1667, 0.3536], ["H", 0.3333, 0.5, 0.3536], ["H", 0.5, 0.8333, 0.3536], ["H", 0.5, 0.3333, 0.3536], ["H", 0.6667, 0.6667, 0.3536], ["H", 0.8333, 0.0, 0.3536], ["H", 0.6667, 0.1667, 0.3536], ["H", 0.8333, 0.5, 0.3536], ["H", 0.0, 0.8333, 0.3536], ["H", 0.0, 0.3333, 0.3536], ["Si", 0.0039, 0.5061, 0.9997], ["Si", 0.1673, 0.8361, 0.0], ["Si", 0.9988, 0.0043, 0.9988], ["Si", 0.166, 0.3365, 0.9984], ["Si", 0.3346, 0.6728, 1.0], ["Si", 0.3341, 0.1697, 0.9992], ["Si", 0.4994, 0.5043, 0.0025], ["Si", 0.6696, 0.8395, 0.9989], ["Si", 0.5024, 0.009, 0.999], ["Si", 0.6679, 0.3378, 0.0011], ["Si", 0.8341, 0.6724, 0.0004], ["Si", 0.8356, 0.1738, 0.9994], ["C", 0.1678, 0.6705, 0.0146], ["C", 0.3334, 0.0031, 0.0138], ["C", 0.1677, 0.1705, 0.0127], ["C", 0.3316, 0.5037, 0.0137], ["C", 0.5021, 0.8398, 0.0128], ["C", 0.5, 0.3357, 0.0149], ["C", 0.6679, 0.6719, 0.0149], ["C", 0.8342, 0.006, 0.0139], ["C", 0.6687, 0.1718, 0.0142], ["C", 0.8358, 0.5051, 0.0135], ["C", 0.0011, 0.8377, 0.0137], ["C", 0.0021, 0.3389, 0.0141], ["Si", 0.1668, 0.6671, 0.057], ["Si", 0.3333, 0.0005, 0.0567], ["Si", 0.1666, 0.1674, 0.0562], ["Si", 0.3323, 0.5005, 0.0568], ["Si", 0.5006, 0.8348, 0.0563], ["Si", 0.4998, 0.3331, 0.0573], ["Si", 0.6672, 0.668, 0.0572], ["Si", 0.8334, 0.0011, 0.0565], ["Si", 0.6671, 0.1673, 0.0569], ["Si", 0.8339, 0.5009, 0.0568], ["Si", 0.0002, 0.8343, 0.0567], ["Si", 0.0005, 0.3343, 0.0567], ["C", 0.1667, 0.5, 0.0711], ["C", 0.3333, 0.8333, 0.0711], ["C", 0.1667, 1.0, 0.0711], ["C", 0.3333, 0.3333, 0.0711], ["C", 0.5, 0.6667, 0.0711], ["C", 0.5, 0.1667, 0.0711], ["C", 0.6667, 0.5, 0.0711], ["C", 0.8333, 0.8333, 0.0711], ["C", 0.6667, 1.0, 0.0711], ["C", 0.8333, 0.3333, 0.0711], ["C", 0.0, 0.6667, 0.0711], ["C", 0.0, 0.1667, 0.0711], ["Si", 0.1667, 0.5, 0.1139], ["Si", 0.3333, 0.8333, 0.1139], ["Si", 0.1667, 1.0, 0.1139], ["Si", 0.3333, 0.3333, 0.1139], ["Si", 0.5, 0.6667, 0.1139], ["Si", 0.5, 0.1667, 0.1139], ["Si", 0.6667, 0.5, 0.1139], ["Si", 0.8333, 0.8333, 0.1139], ["Si", 0.6667, 1.0, 0.1139], ["Si", 0.8333, 0.3333, 0.1139], ["Si", 0.0, 0.6667, 0.1139], ["Si", 0.0, 0.1667, 0.1139], ["C", 0.1667, 0.6667, 0.1282], ["C", 0.3333, 0.0, 0.1282], ["C", 0.1667, 0.1667, 0.1282], ["C", 0.3333, 0.5, 0.1282], ["C", 0.5, 0.8333, 0.1282], ["C", 0.5, 0.3333, 0.1282], ["C", 0.6667, 0.6667, 0.1282], ["C", 0.8333, 0.0, 0.1282], ["C", 0.6667, 0.1667, 0.1282], ["C", 0.8333, 0.5, 0.1282], ["C", 0.0, 0.8333, 0.1282], ["C", 0.0, 0.3333, 0.1282], ["Si", 0.1667, 0.6667, 0.1709], ["Si", 0.3333, 0.0, 0.1709], ["Si", 0.1667, 0.1667, 0.1709], ["Si", 0.3333, 0.5, 0.1709], ["Si", 0.5, 0.8333, 0.1709], ["Si", 0.5, 0.3333, 0.1709], ["Si", 0.6667, 0.6667, 0.1709], ["Si", 0.8333, 0.0, 0.1709], ["Si", 0.6667, 0.1667, 0.1709], ["Si", 0.8333, 0.5, 0.1709], ["Si", 0.0, 0.8333, 0.1709], ["Si", 0.0, 0.3333, 0.1709], ["C", 1.0, 0.5, 0.185], ["C", 0.1667, 0.8333, 0.185], ["C", 0.0, 0.0, 0.185], ["C", 0.1667, 0.3333, 0.185], ["C", 0.3333, 0.6667, 0.185], ["C", 0.3333, 0.1667, 0.185], ["C", 0.5, 0.5, 0.185], ["C", 0.6667, 0.8333, 0.185], ["C", 0.5, 1.0, 0.185], ["C", 0.6667, 0.3333, 0.185], ["C", 0.8333, 0.6667, 0.185], ["C", 0.8333, 0.1667, 0.185], ["Si", 1.0, 0.5, 0.2278], ["Si", 0.1667, 0.8333, 0.2278], ["Si", 0.0, 0.0, 0.2278], ["Si", 0.1667, 0.3333, 0.2278], ["Si", 0.3333, 0.6667, 0.2278], ["Si", 0.3333, 0.1667, 0.2278], ["Si", 0.5, 0.5, 0.2278], ["Si", 0.6667, 0.8333, 0.2278], ["Si", 0.5, 1.0, 0.2278], ["Si", 0.6667, 0.3333, 0.2278], ["Si", 0.8333, 0.6667, 0.2278], ["Si", 0.8333, 0.1667, 0.2278], ["C", 0.1667, 0.6667, 0.2421], ["C", 0.3333, 0.0, 0.2421], ["C", 0.1667, 0.1667, 0.2421], ["C", 0.3333, 0.5, 0.2421], ["C", 0.5, 0.8333, 0.2421], ["C", 0.5, 0.3333, 0.2421], ["C", 0.6667, 0.6667, 0.2421], ["C", 0.8333, 0.0, 0.2421], ["C", 0.6667, 0.1667, 0.2421], ["C", 0.8333, 0.5, 0.2421], ["C", 0.0, 0.8333, 0.2421], ["C", 0.0, 0.3333, 0.2421], ["H", 0.1667, 0.6667, 0.2663], ["H", 0.3333, 0.0, 0.2663], ["H", 0.1667, 0.1667, 0.2663], ["H", 0.3333, 0.5, 0.2663], ["H", 0.5, 0.8333, 0.2663], ["H", 0.5, 0.3333, 0.2663], ["H", 0.6667, 0.6667, 0.2663], ["H", 0.8333, 0.0, 0.2663], ["H", 0.6667, 0.1667, 0.2663], ["H", 0.8333, 0.5, 0.2663], ["H", 0.0, 0.8333, 0.2663], ["H", 0.0, 0.3333, 0.2663], ["O", 0.7281, 0.5229, 0.75], ["O", 0.0356, 0.1256, 0.8557], ["Hf", 0.1322, 0.4733, 0.7451], ["Hf", 0.6082, 0.0152, 0.8039], ["O", 0.5618, 0.3175, 0.7101], ["Hf", 0.759, 0.323, 0.7284], ["O", 0.1534, 0.3343, 0.9612], ["O", 0.2097, 0.6083, 0.782], ["O", 0.542, 0.8417, 0.7125], ["O", 0.9887, 0.7501, 0.7116], ["O", 0.9239, 0.441, 0.7611], ["Ti", 0.5567, 0.5312, 0.7478], ["O", 0.0872, 0.0819, 0.7147], ["O", 0.8442, 0.1664, 0.657], ["O", 0.2056, 0.3545, 0.7142], ["O", 0.8457, 0.1966, 0.9627], ["O", 0.9985, 0.0079, 0.6574], ["O", 0.4902, 0.4844, 0.6563], ["O", 0.5094, 0.0411, 0.9624], ["Ti", 0.2621, 0.6345, 0.8781], ["O", 0.9031, 0.243, 0.8972], ["O", 0.4749, 0.7929, 0.8136], ["O", 0.5385, 0.3701, 0.9166], ["O", 0.6892, 0.9598, 0.7675], ["O", 0.6689, 0.4159, 0.8081], ["Hf", 0.0129, 0.2115, 0.689], ["O", 0.2573, 0.7772, 0.8482], ["Hf", 0.4617, 0.1266, 0.6865], ["Hf", 0.5445, 0.5131, 0.8818], ["Ti", 0.5003, 0.7855, 0.7513], ["O", 0.5929, 0.689, 0.7695], ["O", 0.7954, 0.1952, 0.8247], ["O", 0.812, 0.6588, 0.6589], ["Hf", 0.1801, 0.1948, 0.7543], ["O", 0.9844, 0.9933, 0.9624], ["O", 0.2921, 0.0861, 0.7707], ["O", 0.6194, 0.64, 0.841], ["Ti", 0.0406, 0.6384, 0.6845], ["Ti", 0.2745, 0.9227, 0.7528], ["O", 0.4266, 0.9046, 0.7672], ["O", 0.0024, 0.5001, 0.6552], ["O", 0.1678, 0.8213, 0.9629], ["Ti", 0.0152, 0.9341, 0.8769], ["O", 0.3705, 0.5952, 0.7352], ["Hf", 0.9333, 0.8931, 0.6971], ["Hf", 0.8354, 0.8487, 0.9342], ["O", 0.5657, 0.5663, 0.7062], ["O", 0.5949, 0.9731, 0.8606], ["Hf", 0.7963, 0.615, 0.8331], ["O", 0.002, 0.0405, 0.7778], ["Hf", 0.4718, 0.242, 0.7955], ["O", 0.1433, 0.8001, 0.6579], ["O", 0.0988, 0.7796, 0.7653], ["O", 0.4159, 0.3542, 0.7622], ["Ti", 0.2051, 0.7054, 0.9387], ["Ti", 0.6618, 0.9782, 0.6854], ["Hf", 0.8221, 0.3635, 0.8002], ["O", 0.3441, 0.6511, 0.6572], ["Ti", 0.8228, 0.9004, 0.7818], ["O", 0.172, 0.5117, 0.8453], ["Hf", 0.3622, 0.5273, 0.6883], ["O", 0.1429, 0.5349, 0.9108], ["O", 0.3299, 0.3633, 0.88], ["O", 0.9422, 0.3107, 0.7164], ["O", 0.682, 0.8409, 0.9624], ["O", 0.3019, 0.8069, 0.9034], ["O", 0.8429, 0.8272, 0.7405], ["O", 0.0176, 0.5145, 0.9616], ["O", 0.0057, 0.8498, 0.9113], ["O", 0.3383, 0.1559, 0.6567], ["O", 0.4678, 0.0827, 0.824], ["Hf", 0.0029, 0.3409, 0.9363], ["O", 0.6613, 0.3457, 0.9632], ["O", 0.5115, 0.0035, 0.657], ["O", 0.3156, 0.9834, 0.7143], ["O", 0.8299, 0.4871, 0.6982], ["O", 0.4468, 0.6645, 0.8767], ["O", 0.9534, 0.7965, 0.8503], ["O", 0.3477, 0.1708, 0.962], ["O", 0.7024, 0.4844, 0.8673], ["O", 0.6695, 0.6495, 0.9149], ["O", 0.667, 0.8494, 0.6566], ["O", 0.8366, 0.941, 0.8915], ["O", 0.1738, 0.3443, 0.6574], ["Ti", 0.642, 0.5081, 0.944], ["Ti", 0.663, 0.479, 0.6822], ["O", 0.1548, 0.6089, 0.7086], ["O", 0.6397, 0.3293, 0.6553], ["O", 0.3427, 0.2753, 0.8214], ["O", 0.8477, 0.7381, 0.7924], ["Ti", 0.5748, 0.7876, 0.8441], ["Hf", 0.3938, 0.9809, 0.8679], ["Hf", 0.835, 0.1014, 0.865], ["O", 0.1207, 0.3203, 0.7721], ["O", 0.4803, 0.1078, 0.9023], ["O", 0.4996, 0.5032, 0.9655], ["O", 0.6474, 0.21, 0.7736], ["Ti", 0.2369, 0.218, 0.855], ["O", 0.648, 0.1332, 0.7055], ["O", 0.753, 0.9308, 0.8233], ["O", 0.232, 0.0459, 0.8675], ["Ti", 0.4972, 0.1814, 0.9397], ["Ti", 0.9052, 0.7036, 0.7539], ["Ti", 0.16, 0.6325, 0.8185], ["O", 0.9567, 0.5573, 0.8203], ["O", 0.831, 0.0136, 0.7028], ["O", 0.8218, 0.6694, 0.9627], ["O", 0.3271, 0.6811, 0.9625]]}, "structure_after_r2scan": {"lattice_angstrom": [[9.228, 5.328, 0.0], [-9.228, 5.328, 0.0], [0.0, 0.0, 44.213]], "sites_fractional": [["Si", 0.0009, 0.4973, 0.6193], ["Si", 0.1617, 0.8255, 0.6215], ["Si", 0.0017, 0.0014, 0.6214], ["Si", 0.1701, 0.3351, 0.618], ["Si", 0.335, 0.6648, 0.6201], ["Si", 0.3335, 0.1632, 0.6204], ["Si", 0.4979, 0.496, 0.6181], ["Si", 0.6683, 0.835, 0.6193], ["Si", 0.5012, 0.9972, 0.6197], ["Si", 0.6628, 0.33, 0.6183], ["Si", 0.8287, 0.6619, 0.6198], ["Si", 0.8354, 0.1667, 0.619], ["C", 0.1679, 0.6648, 0.6058], ["C", 0.3313, 0.9945, 0.607], ["C", 0.1679, 0.1652, 0.6061], ["C", 0.3349, 0.5003, 0.6045], ["C", 0.5002, 0.832, 0.6057], ["C", 0.4975, 0.3299, 0.6045], ["C", 0.6653, 0.6658, 0.6057], ["C", 0.8359, 0.0, 0.6055], ["C", 0.6668, 0.1651, 0.6056], ["C", 0.8324, 0.4973, 0.6056], ["C", 0.9977, 0.8317, 0.6073], ["C", 0.0009, 0.332, 0.6049], ["Si", 0.1673, 0.6667, 0.5632], ["Si", 0.3326, 0.9984, 0.5636], ["Si", 0.1667, 0.1659, 0.5632], ["Si", 0.3336, 0.5003, 0.5624], ["Si", 0.4997, 0.833, 0.563], ["Si", 0.499, 0.3324, 0.5625], ["Si", 0.6665, 0.6668, 0.5629], ["Si", 0.8342, 0.9999, 0.563], ["Si", 0.6667, 0.1663, 0.5628], ["Si", 0.8332, 0.4996, 0.5629], ["Si", 0.9994, 0.8333, 0.5636], ["Si", 1.0, 0.3331, 0.5626], ["C", 0.1667, 0.5, 0.5488], ["C", 0.3333, 0.8333, 0.5488], ["C", 0.1667, 1.0, 0.5488], ["C", 0.3333, 0.3333, 0.5488], ["C", 0.5, 0.6667, 0.5488], ["C", 0.5, 0.1667, 0.5488], ["C", 0.6667, 0.5, 0.5488], ["C", 0.8333, 0.8333, 0.5488], ["C", 0.6667, 1.0, 0.5488], ["C", 0.8333, 0.3333, 0.5488], ["C", 0.0, 0.6667, 0.5488], ["C", 0.0, 0.1667, 0.5488], ["Si", 0.1667, 0.5, 0.5059], ["Si", 0.3333, 0.8333, 0.5059], ["Si", 0.1667, 1.0, 0.5059], ["Si", 0.3333, 0.3333, 0.5059], ["Si", 0.5, 0.6667, 0.5059], ["Si", 0.5, 0.1667, 0.5059], ["Si", 0.6667, 0.5, 0.5059], ["Si", 0.8333, 0.8333, 0.5059], ["Si", 0.6667, 1.0, 0.5059], ["Si", 0.8333, 0.3333, 0.5059], ["Si", 0.0, 0.6667, 0.5059], ["Si", 0.0, 0.1667, 0.5059], ["C", 0.1667, 0.6667, 0.4917], ["C", 0.3333, 0.0, 0.4917], ["C", 0.1667, 0.1667, 0.4917], ["C", 0.3333, 0.5, 0.4917], ["C", 0.5, 0.8333, 0.4917], ["C", 0.5, 0.3333, 0.4917], ["C", 0.6667, 0.6667, 0.4917], ["C", 0.8333, 0.0, 0.4917], ["C", 0.6667, 0.1667, 0.4917], ["C", 0.8333, 0.5, 0.4917], ["C", 0.0, 0.8333, 0.4917], ["C", 0.0, 0.3333, 0.4917], ["Si", 0.1667, 0.6667, 0.449], ["Si", 0.3333, 0.0, 0.449], ["Si", 0.1667, 0.1667, 0.449], ["Si", 0.3333, 0.5, 0.449], ["Si", 0.5, 0.8333, 0.449], ["Si", 0.5, 0.3333, 0.449], ["Si", 0.6667, 0.6667, 0.449], ["Si", 0.8333, 0.0, 0.449], ["Si", 0.6667, 0.1667, 0.449], ["Si", 0.8333, 0.5, 0.449], ["Si", 0.0, 0.8333, 0.449], ["Si", 0.0, 0.3333, 0.449], ["C", 1.0, 0.5, 0.4349], ["C", 0.1667, 0.8333, 0.4349], ["C", 0.0, 0.0, 0.4349], ["C", 0.1667, 0.3333, 0.4349], ["C", 0.3333, 0.6667, 0.4349], ["C", 0.3333, 0.1667, 0.4349], ["C", 0.5, 0.5, 0.4349], ["C", 0.6667, 0.8333, 0.4349], ["C", 0.5, 1.0, 0.4349], ["C", 0.6667, 0.3333, 0.4349], ["C", 0.8333, 0.6667, 0.4349], ["C", 0.8333, 0.1667, 0.4349], ["Si", 1.0, 0.5, 0.392], ["Si", 0.1667, 0.8333, 0.392], ["Si", 0.0, 0.0, 0.392], ["Si", 0.1667, 0.3333, 0.392], ["Si", 0.3333, 0.6667, 0.392], ["Si", 0.3333, 0.1667, 0.392], ["Si", 0.5, 0.5, 0.392], ["Si", 0.6667, 0.8333, 0.392], ["Si", 0.5, 1.0, 0.392], ["Si", 0.6667, 0.3333, 0.392], ["Si", 0.8333, 0.6667, 0.392], ["Si", 0.8333, 0.1667, 0.392], ["C", 0.1667, 0.6667, 0.3778], ["C", 0.3333, 0.0, 0.3778], ["C", 0.1667, 0.1667, 0.3778], ["C", 0.3333, 0.5, 0.3778], ["C", 0.5, 0.8333, 0.3778], ["C", 0.5, 0.3333, 0.3778], ["C", 0.6667, 0.6667, 0.3778], ["C", 0.8333, 0.0, 0.3778], ["C", 0.6667, 0.1667, 0.3778], ["C", 0.8333, 0.5, 0.3778], ["C", 0.0, 0.8333, 0.3778], ["C", 0.0, 0.3333, 0.3778], ["H", 0.1667, 0.6667, 0.3536], ["H", 0.3333, 0.0, 0.3536], ["H", 0.1667, 0.1667, 0.3536], ["H", 0.3333, 0.5, 0.3536], ["H", 0.5, 0.8333, 0.3536], ["H", 0.5, 0.3333, 0.3536], ["H", 0.6667, 0.6667, 0.3536], ["H", 0.8333, 0.0, 0.3536], ["H", 0.6667, 0.1667, 0.3536], ["H", 0.8333, 0.5, 0.3536], ["H", 0.0, 0.8333, 0.3536], ["H", 0.0, 0.3333, 0.3536], ["Si", 0.0022, 0.5025, 0.0002], ["Si", 0.1662, 0.8326, 0.0003], ["Si", 0.9971, 0.0003, 0.9989], ["Si", 0.1644, 0.3327, 0.9988], ["Si", 0.3333, 0.6692, 0.0004], ["Si", 0.3324, 0.166, 0.9998], ["Si", 0.4981, 0.5013, 0.0028], ["Si", 0.668, 0.8358, 0.9992], ["Si", 0.5008, 0.0051, 0.9997], ["Si", 0.6661, 0.3337, 0.0016], ["Si", 0.8322, 0.668, 0.0011], ["Si", 0.8334, 0.1704, 0.0001], ["C", 0.1666, 0.6674, 0.0149], ["C", 0.332, 0.9999, 0.0141], ["C", 0.1659, 0.167, 0.0129], ["C", 0.3304, 0.5005, 0.0139], ["C", 0.5008, 0.8364, 0.013], ["C", 0.4985, 0.333, 0.015], ["C", 0.6664, 0.6688, 0.0151], ["C", 0.8329, 0.0029, 0.014], ["C", 0.6669, 0.1684, 0.0147], ["C", 0.8342, 0.5014, 0.0138], ["C", 0.9999, 0.8345, 0.0137], ["C", 0.0009, 0.3358, 0.0144], ["Si", 0.1666, 0.6665, 0.0572], ["Si", 0.3329, 0.9998, 0.0568], ["Si", 0.1662, 0.1665, 0.0563], ["Si", 0.332, 0.4998, 0.0569], ["Si", 0.5003, 0.8341, 0.0564], ["Si", 0.4994, 0.3327, 0.0573], ["Si", 0.667, 0.6675, 0.0573], ["Si", 0.8332, 0.0006, 0.0565], ["Si", 0.6667, 0.1667, 0.0571], ["Si", 0.8337, 0.5001, 0.057], ["Si", 1.0, 0.8337, 0.0567], ["Si", 0.0004, 0.3338, 0.0568], ["C", 0.1667, 0.5, 0.0711], ["C", 0.3333, 0.8333, 0.0711], ["C", 0.1667, 1.0, 0.0711], ["C", 0.3333, 0.3333, 0.0711], ["C", 0.5, 0.6667, 0.0711], ["C", 0.5, 0.1667, 0.0711], ["C", 0.6667, 0.5, 0.0711], ["C", 0.8333, 0.8333, 0.0711], ["C", 0.6667, 1.0, 0.0711], ["C", 0.8333, 0.3333, 0.0711], ["C", 0.0, 0.6667, 0.0711], ["C", 0.0, 0.1667, 0.0711], ["Si", 0.1667, 0.5, 0.1139], ["Si", 0.3333, 0.8333, 0.1139], ["Si", 0.1667, 1.0, 0.1139], ["Si", 0.3333, 0.3333, 0.1139], ["Si", 0.5, 0.6667, 0.1139], ["Si", 0.5, 0.1667, 0.1139], ["Si", 0.6667, 0.5, 0.1139], ["Si", 0.8333, 0.8333, 0.1139], ["Si", 0.6667, 1.0, 0.1139], ["Si", 0.8333, 0.3333, 0.1139], ["Si", 0.0, 0.6667, 0.1139], ["Si", 0.0, 0.1667, 0.1139], ["C", 0.1667, 0.6667, 0.1282], ["C", 0.3333, 0.0, 0.1282], ["C", 0.1667, 0.1667, 0.1282], ["C", 0.3333, 0.5, 0.1282], ["C", 0.5, 0.8333, 0.1282], ["C", 0.5, 0.3333, 0.1282], ["C", 0.6667, 0.6667, 0.1282], ["C", 0.8333, 0.0, 0.1282], ["C", 0.6667, 0.1667, 0.1282], ["C", 0.8333, 0.5, 0.1282], ["C", 0.0, 0.8333, 0.1282], ["C", 0.0, 0.3333, 0.1282], ["Si", 0.1667, 0.6667, 0.1709], ["Si", 0.3333, 0.0, 0.1709], ["Si", 0.1667, 0.1667, 0.1709], ["Si", 0.3333, 0.5, 0.1709], ["Si", 0.5, 0.8333, 0.1709], ["Si", 0.5, 0.3333, 0.1709], ["Si", 0.6667, 0.6667, 0.1709], ["Si", 0.8333, 0.0, 0.1709], ["Si", 0.6667, 0.1667, 0.1709], ["Si", 0.8333, 0.5, 0.1709], ["Si", 0.0, 0.8333, 0.1709], ["Si", 0.0, 0.3333, 0.1709], ["C", 1.0, 0.5, 0.185], ["C", 0.1667, 0.8333, 0.185], ["C", 0.0, 0.0, 0.185], ["C", 0.1667, 0.3333, 0.185], ["C", 0.3333, 0.6667, 0.185], ["C", 0.3333, 0.1667, 0.185], ["C", 0.5, 0.5, 0.185], ["C", 0.6667, 0.8333, 0.185], ["C", 0.5, 1.0, 0.185], ["C", 0.6667, 0.3333, 0.185], ["C", 0.8333, 0.6667, 0.185], ["C", 0.8333, 0.1667, 0.185], ["Si", 1.0, 0.5, 0.2278], ["Si", 0.1667, 0.8333, 0.2278], ["Si", 0.0, 0.0, 0.2278], ["Si", 0.1667, 0.3333, 0.2278], ["Si", 0.3333, 0.6667, 0.2278], ["Si", 0.3333, 0.1667, 0.2278], ["Si", 0.5, 0.5, 0.2278], ["Si", 0.6667, 0.8333, 0.2278], ["Si", 0.5, 1.0, 0.2278], ["Si", 0.6667, 0.3333, 0.2278], ["Si", 0.8333, 0.6667, 0.2278], ["Si", 0.8333, 0.1667, 0.2278], ["C", 0.1667, 0.6667, 0.2421], ["C", 0.3333, 0.0, 0.2421], ["C", 0.1667, 0.1667, 0.2421], ["C", 0.3333, 0.5, 0.2421], ["C", 0.5, 0.8333, 0.2421], ["C", 0.5, 0.3333, 0.2421], ["C", 0.6667, 0.6667, 0.2421], ["C", 0.8333, 0.0, 0.2421], ["C", 0.6667, 0.1667, 0.2421], ["C", 0.8333, 0.5, 0.2421], ["C", 0.0, 0.8333, 0.2421], ["C", 0.0, 0.3333, 0.2421], ["H", 0.1667, 0.6667, 0.2663], ["H", 0.3333, 0.0, 0.2663], ["H", 0.1667, 0.1667, 0.2663], ["H", 0.3333, 0.5, 0.2663], ["H", 0.5, 0.8333, 0.2663], ["H", 0.5, 0.3333, 0.2663], ["H", 0.6667, 0.6667, 0.2663], ["H", 0.8333, 0.0, 0.2663], ["H", 0.6667, 0.1667, 0.2663], ["H", 0.8333, 0.5, 0.2663], ["H", 0.0, 0.8333, 0.2663], ["H", 0.0, 0.3333, 0.2663], ["O", 0.7449, 0.5108, 0.7512], ["O", 0.031, 0.1051, 0.8581], ["Hf", 0.1332, 0.4718, 0.7435], ["Hf", 0.6045, 0.9888, 0.8052], ["O", 0.563, 0.317, 0.7115], ["Hf", 0.7634, 0.3243, 0.7283], ["O", 0.1507, 0.3287, 0.9617], ["O", 0.1992, 0.595, 0.7831], ["O", 0.5774, 0.8457, 0.7116], ["O", 0.9657, 0.7483, 0.7102], ["O", 0.9191, 0.4051, 0.7634], ["Ti", 0.5641, 0.4933, 0.7463], ["O", 0.1281, 0.0969, 0.7236], ["O", 0.8438, 0.1682, 0.6562], ["O", 0.2052, 0.3765, 0.7094], ["O", 0.8409, 0.192, 0.9635], ["O", 0.0105, 0.0173, 0.6591], ["O", 0.4959, 0.4874, 0.6555], ["O", 0.507, 0.0334, 0.9631], ["Ti", 0.2571, 0.617, 0.8791], ["O", 0.9014, 0.2267, 0.8987], ["O", 0.4727, 0.7719, 0.8171], ["O", 0.5315, 0.3574, 0.9178], ["O", 0.6965, 0.9376, 0.7712], ["O", 0.6618, 0.3907, 0.8097], ["Hf", 0.0189, 0.2348, 0.6861], ["O", 0.25, 0.7565, 0.8498], ["Hf", 0.4677, 0.1271, 0.6865], ["Hf", 0.5456, 0.4924, 0.8821], ["Ti", 0.5173, 0.773, 0.7484], ["O", 0.5794, 0.6481, 0.7652], ["O", 0.7913, 0.1711, 0.8265], ["O", 0.808, 0.6392, 0.657], ["Hf", 0.1883, 0.1738, 0.7669], ["O", 0.9819, 0.9865, 0.9624], ["O", 0.3118, 0.051, 0.77], ["O", 0.6233, 0.6262, 0.8432], ["Ti", 0.0281, 0.6393, 0.684], ["Ti", 0.2818, 0.8917, 0.7499], ["O", 0.4343, 0.8783, 0.7666], ["O", 0.0063, 0.498, 0.656], ["O", 0.1679, 0.8155, 0.9632], ["Ti", 0.0103, 0.9121, 0.878], ["O", 0.3582, 0.6156, 0.7308], ["Hf", 0.973, 0.9347, 0.7023], ["Hf", 0.8319, 0.8367, 0.9353], ["O", 0.5654, 0.5571, 0.7068], ["O", 0.5917, 0.9523, 0.8645], ["Hf", 0.7926, 0.5921, 0.8337], ["O", 0.0135, 0.0337, 0.7909], ["Hf", 0.4739, 0.2096, 0.7961], ["O", 0.1391, 0.8007, 0.6582], ["O", 0.0936, 0.7711, 0.7642], ["O", 0.4222, 0.3279, 0.7643], ["Ti", 0.2004, 0.6946, 0.9398], ["Ti", 0.6791, 0.9873, 0.684], ["Hf", 0.8167, 0.3377, 0.8017], ["O", 0.3448, 0.6564, 0.6571], ["Ti", 0.8341, 0.8918, 0.7876], ["O", 0.1699, 0.4918, 0.8464], ["Hf", 0.3707, 0.5335, 0.6865], ["O", 0.1364, 0.5228, 0.9115], ["O", 0.3426, 0.3366, 0.8723], ["O", 0.9476, 0.3267, 0.7139], ["O", 0.6796, 0.8333, 0.9627], ["O", 0.3011, 0.7922, 0.9044], ["O", 0.8696, 0.8538, 0.7451], ["O", 0.0154, 0.5094, 0.9622], ["O", 0.0043, 0.8354, 0.913], ["O", 0.3422, 0.1559, 0.6573], ["O", 0.466, 0.0588, 0.8264], ["Hf", 0.9984, 0.3322, 0.9373], ["O", 0.6584, 0.338, 0.9638], ["O", 0.5191, 0.0054, 0.6573], ["O", 0.3268, 0.967, 0.7126], ["O", 0.8272, 0.4846, 0.6981], ["O", 0.4392, 0.6388, 0.879], ["O", 0.9487, 0.77, 0.8523], ["O", 0.3445, 0.1643, 0.9626], ["O", 0.7032, 0.4633, 0.8685], ["O", 0.6705, 0.6364, 0.915], ["O", 0.6745, 0.8536, 0.6561], ["O", 0.8312, 0.9207, 0.8925], ["O", 0.1801, 0.349, 0.6549], ["Ti", 0.6393, 0.4994, 0.9447], ["Ti", 0.6645, 0.4808, 0.6802], ["O", 0.1301, 0.627, 0.7137], ["O", 0.6394, 0.3246, 0.6555], ["O", 0.2946, 0.2099, 0.8132], ["O", 0.8404, 0.7206, 0.7936], ["Ti", 0.5718, 0.7686, 0.8479], ["Hf", 0.3912, 0.9607, 0.87], ["Hf", 0.8302, 0.0826, 0.8672], ["O", 0.1364, 0.3196, 0.7689], ["O", 0.4716, 0.0954, 0.9032], ["O", 0.4989, 0.4996, 0.9657], ["O", 0.6408, 0.1823, 0.7759], ["Ti", 0.2254, 0.1827, 0.8515], ["O", 0.6542, 0.134, 0.7056], ["O", 0.7501, 0.9111, 0.827], ["O", 0.2248, 0.0198, 0.867], ["Ti", 0.4922, 0.1715, 0.9406], ["Ti", 0.9091, 0.7064, 0.7532], ["Ti", 0.1531, 0.6116, 0.8201], ["O", 0.9495, 0.5319, 0.8219], ["O", 0.8565, 0.0365, 0.7032], ["O", 0.8187, 0.6608, 0.9634], ["O", 0.3246, 0.6728, 0.963]]}, "definitions": "The barrier for holes is the channel's valence edge less the insulator's, and that for electrons is the insulator's conduction edge less the channel's. By our own rule, the glass's valence edge passes over one filled level for every 20 anions, which in oxides usually puts it 0.2 to 0.7 eV under the highest, and with nitrogen can put it further. Its conduction edge passes over up to as many empty levels that are spread over fewer than ten atoms.", "run_times": ["r²SCAN and HSE06 on the channel's crystal (8 atoms): 8 s on 16 vCPUs (Intel Xeon).", "melt, quench and vibrations of the glass with PET-MAD, 6 runs (102 atoms): 2,140 to 2,190 s each on 4 vCPUs (AMD EPYC).", "r²SCAN relaxation of the glass in the DFT code, 6 runs (102 atoms): 198 to 529 s each on 16 vCPUs (AMD EPYC, Intel Xeon).", "levels of the glass in the DFT code, once with HSE06 and twice with dielectric-dependent PBE0, 6 runs (102 atoms): 435 to 1,007 s each on 16 vCPUs (AMD EPYC, Intel Xeon).", "melt and quench of the insulator on the channel with PET-MAD, 10 runs (276 atoms): 799 to 1,924 s each on 16 vCPUs (AMD EPYC, Intel Xeon).", "r²SCAN relaxation of the stack in the DFT code, 10 runs (372 atoms): 193 to 363 s each on 16 vCPUs (AMD EPYC, Intel Xeon)."]}